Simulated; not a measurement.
{"formula": "BiScO4", "space_group": "P2/c", "property": "electronic permittivity and Born charges", "method": {"name": "HSE06 perturbation theory, with the ions held, on the structure from r²SCAN", "program": "dft", "known_error": "In our tests of HSE06 on 19 crystals without moments, the electronic permittivity was typically 2% from the measured one, and at worst 35% too low."}, "notes": ["Those differ slightly, which adds to the error of any difference between the runs, and can by itself fail a check.", "The indices and the reflectance, at normal incidence, hold well below the gap and above the vibrations, and the polarisability is by Clausius and Mossotti's relation. A single permittivity is a mean over directions, and the single index and the reflectance follow from the mean electronic permittivity. The principal indices are listed lowest first, and the birefringence is their spread.", "Tensors have x along a and y in the plane of a and b, and a Born tensor is that of the atom at its site's listed position, with a row for each direction of the field. An element's sites are numbered in the structure's order.", "The structure's stability wasn't tested in HSE06.", "The values leave out spin–orbit coupling.", "The remaining notes are on the crystal's structure and ground state.", "The gap in r²SCAN is typically 20 to 30% too narrow, by our tests."], "caution": "Some of these results are doubtful; see the notes after them.", "structure": {"cell": {"a": 4.903, "b": 5.804, "c": 5.324, "beta": 91.31}, "sites": [["Bi", "2e", 0, 0.1751, 0.25], ["Sc", "2f", 0.5, 0.6643, 0.25], ["O", "4g", 0.2291, 0.1057, 0.9253], ["O", "4g", 0.2723, 0.3964, 0.4205]], "relaxed_in": "r²SCAN", "starting_structure": "a calculated one from the Open Quantum Materials Database"}, "values": {"electronic_permittivity": 4.87, "refractive_index": 2.21, "principal_refractive_indices": [2.139, 2.196, 2.281], "birefringence": 0.142, "reflectance_below_the_gap": 0.142, "electronic_polarisability_Å3_per_formula_unit": 10.2, "electronic_permittivity_tensor": [[4.79, 0, 0.3], [0, 4.82, 0], [0.3, 0, 4.99]], "born_charges_e": [{"site": "Bi", "mean": 5.05, "tensor": [[4.43, 0, 0.27], [0, 5.19, 0], [0.24, 0, 5.53]]}, {"site": "Sc", "mean": 4.33, "tensor": [[4.66, 0, -0.07], [0, 4.07, 0], [0.14, 0, 4.26]]}, {"site": "O1", "mean": -2.26, "tensor": [[-2.05, -0.57, 0.57], [-0.66, -2.25, -0.13], [0.4, -0.24, -2.48]]}, {"site": "O2", "mean": -2.43, "tensor": [[-2.5, -0.75, -0.66], [-0.89, -2.37, -0.08], [-0.59, 0.19, -2.41]]}]}, "ground_state": {"method": "r²SCAN", "program": "dft", "energy_above_hull_meV_per_atom": 23, "magnetic_order": "none"}, "notes_on_the_results": {"notes": ["The field's k-mesh was a little too coarse. So HSE06's response is corrected by two thirds of the change that r²SCAN shows from that mesh to a converged one, since HSE06's electronic permittivity changed by about that share in our tests. Uncorrected, the mean electronic permittivity is 4.80."]}, "run_times": {"this_property": ["HSE06 single point (12 atoms, 36 k-points): 14 s on 16 vCPUs (AMD EPYC).", "HSE06 DFPT permittivity and Born charges with their ground state (12 atoms, 36 k-points): 7.9 min on 16 vCPUs (AMD EPYC).", "r²SCAN DFPT permittivity and Born charges with their ground state (12 atoms, 36 k-points): 34 s on 16 vCPUs (AMD EPYC).", "r²SCAN DFPT permittivity and Born charges with their ground state (12 atoms, 96 k-points, further k-points of its own for the field's response): 43 s on 16 vCPUs (AMD EPYC).", "Together these used 2.5 vCPU-hours."]}}